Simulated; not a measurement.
{"step": "Al(CH3)* → Al* + CH3*", "face": "Ru(10-11)", "about": "Part of a network of reactions for the thermal atomic layer deposition of Ru on itself. The slab was cut from the crystal at rev-vdW-DF2's lattice (a = 2.711, c = 4.276 Å), and is 6.5 Å thick, with its lowest 50% of atoms held. In rev-vdW-DF2 its surface energy is 10% above that of the lowest face that was tried, (0001). In rev-vdW-DF2's tests of this slab with Cl, CO and an adatom, a finer k-mesh than the energies' moved an energy of adsorption by up to 0.02 eV (1.0%), a wider cell (where the site was the same) by 0.008 eV (0.4%), and more held layers by 0.09 eV (4.8%), where the percentages are of those energies' mean size.", "method": "Plane-wave PAW DFT in our DFT code. rev-vdW-DF2 made the structures and vibrations, from starts that learned potentials proposed, and r²SCAN+rVV10, optB88-vdW and RPBE are single points on those structures. optB88-vdW is close kin to rev-vdW-DF2, so their agreement shows little, and RPBE has no dispersion, so it binds large fragments too weakly. A star marks what is adsorbed. Each fragment is alone in its cell on a clean face, where a film that grows is crowded and rough. Energies are electronic, with no zero-point energy unless they say so. The slab is Ru56, with its lowest 28 atoms held, in a cell of 0.93 nm² by 22.5 Å, with a dipole correction. Its k-mesh is 2×2 shifted for structures and 3×3 for energies, which are extrapolated from a Gaussian smearing of 0.2 eV. Each energy had a search for lower electronic states. rev-vdW-DF2's also tested for a magnet, and the other methods have spin only where it found one. Wavenumbers are with the slab held still, so by the reduced mass the stretch of a bond to one of its atoms is too low, by up to about half where that atom is much the lighter. Reactants and products are each at their lowest found, and apart, from runs that aren't among those timed here. Atoms count as bonded within 1.22 times the sum of their covalent radii plus 0.1 Å, and hollows of different stacking aren't told apart.", "search": "The learned potential PET-MAD began 18 scans and 40 guesses with the bonds half made, and refined the lowest, which it also tried at 24 other places. Another learned potential climbed from 32 copies of the lowest tops. DFT tried 2 of the lowest paths, and a lower one may exist. Moves between sites and conformers are taken to be faster than the step. One calculator jumped between all these structures, which is the likely cause of any warning on its trajectory's energy.", "known_errors": ["Against 15 barriers of small molecules on Ru, Rh, Ir and NiAl, derived from measurements (three are those of functionals that match molecular beams, one of them RPBE), the mean absolute error was 0.41 eV (46% of the mean size) in rev-vdW-DF2, 0.50 (55%) in r²SCAN+rVV10, 0.35 (39%) in optB88-vdW and 0.16 (18%) in RPBE. On average rev-vdW-DF2 put the 7 from the gas 0.56 eV (77%) too low, the 5 splittings on the surface 0.29 eV (31%) too low and the 3 recombinations 0.28 eV (22%) too high. In rev-vdW-DF2, 29 differences between them of over 0.2 eV (0.87 on average) were 58% off, and 86% had the right sign. So rev-vdW-DF2 missed our pass mark (0.2 eV and 25%, with differences under 50% off and 85% right in sign). RPBE met it. Trends between faces are barely tested. No measured case had a halogen, a precursor or a large ligand, or was on Mo or a silicide.", "In all 26 whole reactions that were checked against tabulated enthalpies (of metal halides, carbonyls and RuO₄), all four methods put the way from the gaseous precursor to the film too far uphill, by a mean 1.6 to 1.9 eV a molecule (47% to 57% of the mean size). Their spread doesn't show this error, and how it's shared among the steps is unknown.", "A random 162 steps were searched again on PET-MAD alone, about three times as hard and from another seed. In rev-vdW-DF2 its top was over 0.1 eV lower (about 14% of a typical barrier) in 24, and that much higher in 11. Only 10 of the lower ones were converged saddles that lead to the products, and those were at most 0.5 eV lower.", "As a test of the program alone, VASP made r²SCAN+rVV10 single points on the same structures for 1099 steps of smaller fragments without spin. Its barriers differed from our DFT code's by a mean 0.004 eV (0.6% of their mean size), and by at most 0.03."], "outcome": "The top is a saddle that was converged on DFT's forces, with a negative curvature along its mode. DFT relaxations from its two sides gave the structures before and after it. Those could stop at 0.05 eV/Å, so either may be a shelf and no true minimum.", "top_above_the_reactants_eV": {"rev-vdW-DF2": 0.6, "r²SCAN+rVV10": 0.61, "optB88-vdW": 0.66, "RPBE": 0.92, "range": "0.32 eV, 46% of their mean size (0.06 eV without RPBE)"}, "reaction_energy_eV": {"rev-vdW-DF2": -0.19, "r²SCAN+rVV10": -0.27, "optB88-vdW": -0.03, "RPBE": 0.31, "range": "0.58 eV, 290% of their mean size (0.24 eV without RPBE)", "signs": "differ, but only by RPBE's"}, "rates": {"about": "By transition-state theory, at kT/h over the highest in free energy of the top and the two sides, with no tunnelling, diffusion or count of equivalent paths. Where two fragments meet, a constant is per site, and is to be multiplied by both coverages. The adsorbate's atoms vibrate harmonically on a rigid slab, with imaginary modes and those under 50 cm⁻¹ raised to that, which understates the entropy of what is loosely bound.", "°C": [200, 300, 400], "forward": {"rev-vdW-DF2_zero_point_change_to_the_top_eV": -0.03, "rev-vdW-DF2_prefactor_over_the_top_at_300_°C_per_s": "3.5e+11", "log10_rate_constant_per_s": {"rev-vdW-DF2": [5.4, 6.5, 7.2], "r²SCAN+rVV10": [5.3, 6.4, 7.1], "optB88-vdW": [4.8, 5.9, 6.8], "RPBE": [2.0, 3.7, 4.8], "range": [3.4, 2.8, 2.4], "range_without_RPBE": [0.6, 0.6, 0.4]}}, "backward": {"rev-vdW-DF2_zero_point_change_to_the_top_eV": 0.02, "rev-vdW-DF2_prefactor_over_the_top_at_300_°C_per_s": "1.1e+13", "log10_rate_constant_per_s": {"rev-vdW-DF2": [4.3, 5.8, 6.9], "r²SCAN+rVV10": [3.3, 5.0, 6.2], "optB88-vdW": [5.3, 6.7, 7.7], "RPBE": [6.2, 7.4, 8.3], "range": [2.9, 2.4, 2.1], "range_without_RPBE": [2.0, 1.7, 1.5]}}}, "in_rev-vdW-DF2": {"apart": {"Al(CH3)*": "Al to 4 Ru", "Al*": "Al to 4 Ru", "CH3*": "C to 3 Ru"}, "along_the_path": {"before": {"eV_against_the_top_on_the_structures_mesh": -0.12, "parting_Al1–C2_Å": 2.17, "bonded": "Al to 4 Ru; C to 1 Ru"}, "top": {"eV_against_the_top_on_the_structures_mesh": 0.0, "parting_Al1–C2_Å": 2.57, "bonded": "Al to 4 Ru; C to 1 Ru"}, "after": {"eV_against_the_top_on_the_structures_mesh": -0.67, "parting_Al1–C2_Å": 3.84, "bonded": "Al to 4 Ru; C to 3 Ru"}}, "at_the_top": {"bonds_to_the_slab_Å": {"Al1–Ru(s)": [2.46, 2.51, 2.52, 2.53], "C2–Ru(s)": [2.18]}, "own_bonds_Å": {"C2–H3": 1.1, "C2–H4": 1.12, "C2–H5": 1.12}, "bader_charge_e": 0.99, "bader_charges_e": {"Al1": 1.34, "C2": -0.31, "H3": 0.03, "H4": -0.07, "H5": -0.01}, "work_function_eV": {"clean": 5.2, "with_it": 4.68}, "d_band_centre_of_the_bonded_atoms_when_clean_eV": -1.38, "largest_move_of_a_slab_atom_Å": 0.12, "wavenumbers_cm-1": "174i 106 196 220 231 285 399 600 651 1191 1344 1355 2754 2772 3004", "structure_Å": "Al1 0.00 0.00 1.45; C2 -1.44 2.00 2.19; H3 -2.43 1.78 2.62; H4 -0.68 1.63 2.92; H5 -1.26 3.10 2.23; Ru(s) 1.22 1.35 -0.28; Ru(s) 1.20 -1.41 -0.26; Ru(s) -1.51 1.39 0.10; Ru(s) -1.53 -1.44 0.04"}}, "run_times": ["a search for a fragment's poses with the learned potential PET-MAD (61 atoms): 170 s on 16 vCPUs (AMD EPYC).", "a search for a step's saddles with the learned potential PET-MAD (61 atoms): 813 s on 16 vCPUs (Intel Xeon).", "rev-vdW-DF2 search for a saddle and its ends in our DFT code, with the learned potential PET-MAD choosing the steps (61 atoms): 1,217 s on 16 vCPUs (Intel Xeon).", "rev-vdW-DF2 relaxation of a slab in our DFT code (56 atoms): 27 s on 16 vCPUs (AMD EPYC).", "rev-vdW-DF2 single point on a slab in our DFT code, with a search for lower electronic states, 3 runs (56 to 61 atoms): 19 to 332 s each on 16 vCPUs (AMD EPYC, Intel Xeon).", "r²SCAN+rVV10 single point on a slab in our DFT code, with a search for lower electronic states, 2 runs (56 to 61 atoms): 134 to 144 s each on 16 vCPUs (AMD EPYC).", "optB88-vdW single point on a slab in our DFT code, with a search for lower electronic states, 2 runs (56 to 61 atoms): 45 s each on 16 vCPUs (AMD EPYC).", "RPBE single point on a slab in our DFT code, with a search for lower electronic states, 2 runs (56 to 61 atoms): 65 to 109 s each on 16 vCPUs (Intel Xeon).", "searches for saddles and their ends with a learned potential, and not DFT (61 atoms): 19 s on one shared H100.", "rev-vdW-DF2 force constants of an adsorbate by finite differences in our DFT code (61 atoms): 644 s on 16 vCPUs (Intel Xeon)."]}